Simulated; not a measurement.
{"series": "The ions of MCpMe(CO), in the gas", "what_changes": "the central atom, M", "about": "These values are gathered from the members' own records, and the series may have further members that aren't given here. A pair of members is compared in the methods that have both. The methods disagree on it if two put it in opposite orders, each by more than any stated margin, and it's otherwise too close to tell if one is within that margin. Signs are counted likewise. A percentage is null where the mean size is within the margin. Agreement between methods doesn't show that they're right.", "quantities": [{"quantity": "the vertical ionisation energy, in eV", "methods_and_checks": ["Single points in PySCF, in a triple-zeta basis with diffuse functions (quadruple zeta for CCSD(T)), on ωB97X-D3(BJ) structures, with a shared spin–orbit shift and, unless the value is vertical, zero-point energy. A member may never have been made. The check that follows covers only the members that are marked as within it. On 24 measured vertical ionisation energies of transition metals' compounds (d⁰ and d¹⁰ halides and oxides, metallocenes and two carbonyls), ωB97M-V is off by a mean of 0.22 eV (2.3%), which passes the limit of 5% that was set beforehand, as do its trends."], "members": [{"member": "MoCpMe(CO)", "note": "The methods disagree on the spin of MoCpMe(CO): the singlet is lower in B2GP-PLYP-D3(BJ), by up to 0.05 eV. The relaxed MoCpMe(CO) is taken as the triplet in every method.", "ωB97M-V": 7.0, "PBE0-D3(BJ)": 6.97, "r²SCAN-D4": 6.99, "B2GP-PLYP-D3(BJ)": 7.08, "CCSD(T)": 7.06}, {"member": "FeCpMe(CO)", "note": "In the reference determinant of B2GP-PLYP-D3(BJ), FeCpMe(CO)⁺ at the neutral's structure is a mixture of spins (⟨S²⟩ is 4.11, against 3.75 for a pure quartet), which makes B2GP-PLYP-D3(BJ) less sure.", "ωB97M-V": 7.5, "PBE0-D3(BJ)": 7.34, "r²SCAN-D4": 7.41, "B2GP-PLYP-D3(BJ)": 7.73}, {"member": "RuCpMe(CO)", "ωB97M-V": 7.63, "PBE0-D3(BJ)": 7.56, "r²SCAN-D4": 7.56, "B2GP-PLYP-D3(BJ)": 7.72}], "agreement": {"margin": 0.05, "all methods": {"on_each_member's_sign": {"agree": 3, "disagree": 0}, "on_each_pair's_order": {"agree": 2, "disagree": 0, "too_close_to_tell": 1}}, "PBE0-D3(BJ) against ωB97M-V": {"on_each_member's_sign": {"agree": 3, "disagree": 0}, "on_each_pair's_order": {"agree": 3, "disagree": 0}, "mean_difference": -0.0867, "mean_absolute_difference_as_percent_of_the_mean_size": 1.2, "mean_absolute_difference_in_changes_between_members_as_percent_of_their_mean_size": 20.6}, "r²SCAN-D4 against ωB97M-V": {"on_each_member's_sign": {"agree": 3, "disagree": 0}, "on_each_pair's_order": {"agree": 3, "disagree": 0}, "mean_difference": -0.0567, "mean_absolute_difference_as_percent_of_the_mean_size": 0.8, "mean_absolute_difference_in_changes_between_members_as_percent_of_their_mean_size": 12.7}, "B2GP-PLYP-D3(BJ) against ωB97M-V": {"on_each_member's_sign": {"agree": 3, "disagree": 0}, "on_each_pair's_order": {"agree": 2, "disagree": 0, "too_close_to_tell": 1}, "mean_difference": 0.133, "mean_absolute_difference_as_percent_of_the_mean_size": 1.8, "mean_absolute_difference_in_changes_between_members_as_percent_of_their_mean_size": 23.8}}}, {"quantity": "the adiabatic ionisation energy, in eV", "methods_and_checks": ["Single points in PySCF, in a triple-zeta basis with diffuse functions (quadruple zeta for CCSD(T)), on ωB97X-D3(BJ) structures, with a shared spin–orbit shift and, unless the value is vertical, zero-point energy. A member may never have been made. Each ion has the lowest form that any start reached. Other isomers weren't searched for, and may lie lower. The check that follows covers only the members that are marked as within it. On 23 measured adiabatic ionisation energies of transition metals' compounds (small oxides, carbonyls, Cp compounds and three monofluorides), ωB97M-V is off by a mean of 0.22 eV (2.9%), which passes the limit of 5% that was set beforehand, as do its trends."], "members": [{"member": "MoCpMe(CO)", "note": "The methods disagree on the spin of MoCpMe(CO): the singlet is lower in B2GP-PLYP-D3(BJ), by up to 0.05 eV. The relaxed MoCpMe(CO) is taken as the triplet in every method.", "ωB97M-V": 6.21, "PBE0-D3(BJ)": 6.23, "r²SCAN-D4": 6.29, "B2GP-PLYP-D3(BJ)": 6.14, "CCSD(T)": 6.2}, {"member": "FeCpMe(CO)", "note": "The methods disagree on the spin of FeCpMe(CO)⁺: the doublet is lower in B2GP-PLYP-D3(BJ), by up to 0.02 eV. The relaxed FeCpMe(CO)⁺ is taken as the quartet in every method. In the reference determinant of B2GP-PLYP-D3(BJ), FeCpMe(CO)⁺ is a mixture of spins (⟨S²⟩ is 4.19, against 3.75 for a pure quartet), which makes B2GP-PLYP-D3(BJ) less sure.", "ωB97M-V": 7.16, "PBE0-D3(BJ)": 7.07, "r²SCAN-D4": 7.24, "B2GP-PLYP-D3(BJ)": 7.5}, {"member": "RuCpMe(CO)", "ωB97M-V": 7.19, "PBE0-D3(BJ)": 7.17, "r²SCAN-D4": 7.19, "B2GP-PLYP-D3(BJ)": 7.29}], "agreement": {"margin": 0.05, "all methods": {"on_each_member's_sign": {"agree": 3, "disagree": 0}, "on_each_pair's_order": {"agree": 2, "disagree": 1}}, "PBE0-D3(BJ) against ωB97M-V": {"on_each_member's_sign": {"agree": 3, "disagree": 0}, "on_each_pair's_order": {"agree": 2, "disagree": 0, "too_close_to_tell": 1}, "mean_difference": -0.03, "mean_absolute_difference_as_percent_of_the_mean_size": 0.6, "mean_absolute_difference_in_changes_between_members_as_percent_of_their_mean_size": 11.2}, "r²SCAN-D4 against ωB97M-V": {"on_each_member's_sign": {"agree": 3, "disagree": 0}, "on_each_pair's_order": {"agree": 2, "disagree": 0, "too_close_to_tell": 1}, "mean_difference": 0.0533, "mean_absolute_difference_as_percent_of_the_mean_size": 0.8, "mean_absolute_difference_in_changes_between_members_as_percent_of_their_mean_size": 8.2}, "B2GP-PLYP-D3(BJ) against ωB97M-V": {"on_each_member's_sign": {"agree": 3, "disagree": 0}, "on_each_pair's_order": {"agree": 2, "disagree": 0, "too_close_to_tell": 1}, "mean_difference": 0.123, "mean_absolute_difference_as_percent_of_the_mean_size": 2.5, "mean_absolute_difference_in_changes_between_members_as_percent_of_their_mean_size": 41.8}}}, {"quantity": "the adiabatic electron affinity, in eV", "methods_and_checks": ["Single points in PySCF, in a triple-zeta basis with diffuse functions (quadruple zeta for CCSD(T)), on ωB97X-D3(BJ) structures, with a shared spin–orbit shift and, unless the value is vertical, zero-point energy. A member may never have been made. Each ion has the lowest form that any start reached. Other isomers weren't searched for, and may lie lower. The check that follows covers only the members that are marked as within it. On 36 measured adiabatic electron affinities of transition metals' compounds (mostly oxides and carbonyls, with only two halides), ωB97M-V is off by a mean of 0.20 eV (9.8%), which passes the limit of 12% that was set beforehand, as do its trends."], "members": [{"member": "MoCpMe(CO)", "note": "The methods disagree on the spin of MoCpMe(CO): the singlet is lower in B2GP-PLYP-D3(BJ), by up to 0.05 eV. The relaxed MoCpMe(CO) is taken as the triplet in every method. ", "ωB97M-V": 1.18, "PBE0-D3(BJ)": 1.23, "r²SCAN-D4": 1.23, "B2GP-PLYP-D3(BJ)": 1.48, "CCSD(T)": 1.41}, {"member": "FeCpMe(CO)", "note": "In the reference determinant of B2GP-PLYP-D3(BJ), FeCpMe(CO)⁻ is a mixture of spins (⟨S²⟩ is 1.41, against 0.75 for a pure doublet), which makes B2GP-PLYP-D3(BJ) less sure.", "ωB97M-V": 0.95, "PBE0-D3(BJ)": 0.96, "r²SCAN-D4": 1.27, "B2GP-PLYP-D3(BJ)": 0.59}, {"member": "RuCpMe(CO)", "ωB97M-V": 1.31, "PBE0-D3(BJ)": 1.33, "r²SCAN-D4": 1.41, "B2GP-PLYP-D3(BJ)": 1.39}], "agreement": {"margin": 0.05, "all methods": {"on_each_member's_sign": {"agree": 3, "disagree": 0}, "on_each_pair's_order": {"agree": 1, "disagree": 1, "too_close_to_tell": 1}}, "PBE0-D3(BJ) against ωB97M-V": {"on_each_member's_sign": {"agree": 3, "disagree": 0}, "on_each_pair's_order": {"agree": 3, "disagree": 0}, "mean_difference": 0.0267, "mean_absolute_difference_as_percent_of_the_mean_size": 2.3, "mean_absolute_difference_in_changes_between_members_as_percent_of_their_mean_size": 11.1}, "r²SCAN-D4 against ωB97M-V": {"on_each_member's_sign": {"agree": 3, "disagree": 0}, "on_each_pair's_order": {"agree": 2, "disagree": 0, "too_close_to_tell": 1}, "mean_difference": 0.157, "mean_absolute_difference_as_percent_of_the_mean_size": 13.7, "mean_absolute_difference_in_changes_between_members_as_percent_of_their_mean_size": 75.0}, "B2GP-PLYP-D3(BJ) against ωB97M-V": {"on_each_member's_sign": {"agree": 3, "disagree": 0}, "on_each_pair's_order": {"agree": 2, "disagree": 1}, "mean_difference": 0.00667, "mean_absolute_difference_as_percent_of_the_mean_size": 21.5, "mean_absolute_difference_in_changes_between_members_as_percent_of_their_mean_size": 183.3}}}, {"quantity": "the peak of the total cross section for ionisation by electrons, in Å²", "methods_and_checks": ["The binary-encounter-Bethe (BEB) model, on PySCF's Hartree–Fock orbitals with its threshold moved to DFT's ionisation energy, or on G₀W₀'s levels from ωB97X-D3(BJ). Both have core potentials beyond Ne. On 1 measured peak cross section of a transition metal's compound, BEB on Hartree–Fock's levels is off by 0.30 Å² (2.0%), but that is too few to judge."], "members": [{"member": "MoCpMe(CO)", "note": "The methods disagree on the spin of MoCpMe(CO): the singlet is lower in B2GP-PLYP-D3(BJ), by up to 0.05 eV. The relaxed MoCpMe(CO) is taken as the triplet in every method.", "BEB on Hartree–Fock's levels": 21.1, "BEB on G₀W₀'s levels": 25.1}, {"member": "FeCpMe(CO)", "BEB on Hartree–Fock's levels": 19.3, "BEB on G₀W₀'s levels": 22.2}, {"member": "RuCpMe(CO)", "BEB on Hartree–Fock's levels": 21.7, "BEB on G₀W₀'s levels": 25.4}], "agreement": {"BEB on G₀W₀'s levels against BEB on Hartree–Fock's levels": {"on_each_member's_sign": {"agree": 3, "disagree": 0}, "on_each_pair's_order": {"agree": 3, "disagree": 0}, "mean_difference": 3.53, "mean_absolute_difference_as_percent_of_the_mean_size": 17.1, "mean_absolute_difference_in_changes_between_members_as_percent_of_their_mean_size": 45.8}}}, {"quantity": "the mean static electronic polarisability, in Å³", "methods_and_checks": ["ωB97M-V without its VV10 term, in PySCF, with all electrons in x2c-TZVPPall and diffuse functions. The polarisability is the electronic part alone, from the dipole in small static fields. The check that follows covers only the members that are marked as within it. On 16 measured polarisabilities (of hydrides, halides, three metallocenes and OsO4), ωB97M-V is off by a mean of 0.31 Å³ (3.6%), which passes the limit of 6% that was set beforehand, as do its trends."], "members": [{"member": "MoCpMe(CO)", "note": "The methods disagree on the spin of MoCpMe(CO): the singlet is lower in B2GP-PLYP-D3(BJ), by up to 0.05 eV. The relaxed MoCpMe(CO) is taken as the triplet in every method.", "ωB97M-V": 18.4}, {"member": "FeCpMe(CO)", "ωB97M-V": 16.6}, {"member": "RuCpMe(CO)", "ωB97M-V": 17.4}]}]}